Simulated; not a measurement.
{"step": "Al(N(CH3)2)(iPr-amd)* → Al(iPr-amd)* + N(CH3)2*", "abbreviations": {"iPr-amd": "N,N'-diisopropylacetamidinate, C8H17N2"}, "face": "NiAl(100)", "about": "Part of a network of reactions for the thermal atomic layer deposition of NiAl on itself. The slab was cut from the crystal at rev-vdW-DF2's lattice (a = 2.881 Å), and is 8.6 Å thick, with its lowest 57% of atoms held and Al outermost. In rev-vdW-DF2 its surface energy is 26% above that of the lowest face that was tried, (110), at chemical potentials midway between those of the film's equilibria with its two neighbouring solids. In rev-vdW-DF2's tests of this slab with Cl, CO and an adatom, a finer k-mesh than the energies' moved an energy of adsorption by up to 0.02 eV (1.4%), a wider cell (where the site was the same) by 0.007 eV (0.4%), and more held layers by 0.03 eV (1.9%), where the percentages are of those energies' mean size.", "method": "Plane-wave PAW DFT in our DFT code. rev-vdW-DF2 made the structures and vibrations, from starts that learned potentials proposed, and r²SCAN+rVV10, optB88-vdW and RPBE are single points on those structures. optB88-vdW is close kin to rev-vdW-DF2, so their agreement shows little, and RPBE has no dispersion, so it binds large fragments too weakly. A star marks what is adsorbed. Each fragment is alone in its cell on a clean face, where a film that grows is crowded and rough. Energies are electronic, with no zero-point energy unless they say so. The slab is Al72Ni54, with its lowest 72 atoms held, in a cell of 1.49 nm² by 27.5 Å, with a dipole correction. Its k-mesh is 2×2 shifted for structures and 3×3 shifted for energies, which are extrapolated from a Gaussian smearing of 0.2 eV. Each energy had a search for lower electronic states. rev-vdW-DF2's also tested for a magnet, and the other methods have spin only where it found one. Wavenumbers are with the slab held still, so by the reduced mass the stretch of a bond to one of its atoms is too low, by up to about half where that atom is much the lighter. Reactants and products are each at their lowest found, and apart, from runs that aren't among those timed here. Atoms count as bonded within 1.22 times the sum of their covalent radii plus 0.1 Å, and hollows of different stacking aren't told apart.", "search": "The learned potential PET-MAD began 18 scans and 40 guesses with the bonds half made, and refined the lowest, which it also tried at 24 other places. Another learned potential climbed from 32 copies of the lowest tops. DFT tried 3 of the lowest paths, and a lower one may exist. Moves between sites and conformers are taken to be faster than the step. One calculator jumped between all these structures, which is the likely cause of any warning on its trajectory's energy.", "known_errors": ["Against 15 barriers of small molecules on Ru, Rh, Ir and NiAl, derived from measurements (three are those of functionals that match molecular beams, one of them RPBE), the mean absolute error was 0.41 eV (46% of the mean size) in rev-vdW-DF2, 0.50 (55%) in r²SCAN+rVV10, 0.35 (39%) in optB88-vdW and 0.16 (18%) in RPBE. On average rev-vdW-DF2 put the 7 from the gas 0.56 eV (77%) too low, the 5 splittings on the surface 0.29 eV (31%) too low and the 3 recombinations 0.28 eV (22%) too high. In rev-vdW-DF2, 29 differences between them of over 0.2 eV (0.87 on average) were 58% off, and 86% had the right sign. So rev-vdW-DF2 missed our pass mark (0.2 eV and 25%, with differences under 50% off and 85% right in sign). RPBE met it. Trends between faces are barely tested. No measured case had a halogen, a precursor or a large ligand, or was on Mo or a silicide.", "In all 26 whole reactions that were checked against tabulated enthalpies (of metal halides, carbonyls and RuO₄), all four methods put the way from the gaseous precursor to the film too far uphill, by a mean 1.6 to 1.9 eV a molecule (47% to 57% of the mean size). Their spread doesn't show this error, and how it's shared among the steps is unknown.", "A random 162 steps were searched again on PET-MAD alone, about three times as hard and from another seed. In rev-vdW-DF2 its top was over 0.1 eV lower (about 14% of a typical barrier) in 24, and that much higher in 11. Only 10 of the lower ones were converged saddles that lead to the products, and those were at most 0.5 eV lower.", "As a test of the program alone, VASP made r²SCAN+rVV10 single points on the same structures for 1099 steps of smaller fragments without spin. Its barriers differed from our DFT code's by a mean 0.004 eV (0.6% of their mean size), and by at most 0.03."], "outcome": "The top is a saddle that was converged on DFT's forces, with a negative curvature along its mode. DFT relaxations from its two sides gave the structures before and after it. Those could stop at 0.05 eV/Å, so either may be a shelf and no true minimum.", "top_above_the_reactants_eV": {"rev-vdW-DF2": 0.85, "r²SCAN+rVV10": 0.98, "optB88-vdW": 0.91, "RPBE": 1.04, "range": "0.19 eV, 20% of their mean size (0.13 eV without RPBE)"}, "reaction_energy_eV": {"rev-vdW-DF2": -0.34, "r²SCAN+rVV10": -0.36, "optB88-vdW": -0.24, "RPBE": -0.14, "range": "0.22 eV, 81% of their mean size (0.12 eV without RPBE)", "signs": "agree"}, "rates": {"about": "By transition-state theory, at kT/h over the highest in free energy of the top and the two sides, with no tunnelling, diffusion or count of equivalent paths. Where two fragments meet, a constant is per site, and is to be multiplied by both coverages. The adsorbate's atoms vibrate harmonically on a rigid slab, with imaginary modes and those under 50 cm⁻¹ raised to that, which understates the entropy of what is loosely bound.", "°C": [200, 300, 400], "forward": {"rev-vdW-DF2_zero_point_change_to_the_top_eV": -0.02, "rev-vdW-DF2_prefactor_over_the_top_at_300_°C_per_s": "1.2e+12", "log10_rate_constant_per_s": {"rev-vdW-DF2": [3.2, 4.8, 5.9], "r²SCAN+rVV10": [1.8, 3.6, 4.9], "optB88-vdW": [2.7, 4.3, 5.5], "RPBE": [1.2, 3.1, 4.5], "range": [2.0, 1.7, 1.4], "range_without_RPBE": [1.4, 1.2, 1.0]}}, "backward": {"rev-vdW-DF2_zero_point_change_to_the_top_eV": -0.01, "rev-vdW-DF2_prefactor_over_the_top_at_300_°C_per_s": "3.5e+12", "log10_rate_constant_per_s": {"rev-vdW-DF2": [-0.1, 2.1, 3.7], "r²SCAN+rVV10": [-1.6, 0.9, 2.6], "optB88-vdW": [0.5, 2.6, 4.1], "RPBE": [0.1, 2.2, 3.8], "range": [2.1, 1.7, 1.5], "range_without_RPBE": [2.1, 1.7, 1.5]}}}, "in_rev-vdW-DF2": {"apart": {"Al(N(CH3)2)(iPr-amd)*": "Al to 3 Al; C to 1 Al; N to 1 Al (×2)", "Al(iPr-amd)*": "Al to 4 Al; C to 1 Al; N to 1 Al; N to 2 Al", "N(CH3)2*": "N to 2 Al"}, "along_the_path": {"before": {"eV_against_the_top_on_the_structures_mesh": -0.41, "parting_Al1–N33_Å": 1.98, "bonded": "Al to 4 Al and 1 Ni; C to 1 Al; N to 1 Al (×2); N to 2 Al"}, "top": {"eV_against_the_top_on_the_structures_mesh": 0.0, "parting_Al1–N33_Å": 2.17, "bonded": "Al to 3 Al; C to 1 Al; N to 1 Al (×3)"}, "after": {"eV_against_the_top_on_the_structures_mesh": -0.4, "parting_Al1–N33_Å": 3.73, "bonded": "Al to 3 Al; C to 1 Al; N to 1 Al (×3)"}}, "at_the_top": {"bonds_to_the_slab_Å": {"Al1–Al(s)": [2.39, 2.83, 3.15], "C6–Al(s)": [2.1], "N7–Al(s)": [2.09], "N18–Al(s)": [1.98], "N33–Al(s)": [2.08]}, "own_bonds_Å": {"C2–C6": 1.53, "Al1–N7": 1.96, "C6–N7": 1.59, "N7–C8": 1.5, "C8–C10": 1.52, "C8–C14": 1.53, "Al1–N18": 2.4, "C6–N18": 1.5, "N18–C19": 1.49, "C19–C21": 1.53, "C19–C25": 1.53, "Al1–N33": 2.17, "C29–N33": 1.48, "N33–C34": 1.49}, "bader_charge_e": "not given, as its basins were doubtful", "work_function_eV": {"clean": 4.24, "with_it": 3.12}, "largest_move_of_a_slab_atom_Å": 0.31, "wavenumbers_cm-1": "72i 60 77 83 89 96 102 116 142 156 163 196 201 216 216 221 244 248 256 265 270 290 303 310 329 337 349 381 393 394 402 408 440 462 479 538 569 640 691 771 834 844 860 889 905 912 919 936 950 998 1010 1047 1054 1069 1077 1087 1101 1109 1126 1128 1150 1163 1179 1298 1308 1310 1320 1332 1341 1356 1358 1360 1371 1399 1402 1409 1416 1418 1423 1427 1431 1434 1436 1437 1441 1444 1447 1452 2872 2873 2882 2883 2887 2905 2914 2920 2923 2939 2944 2946 2961 2963 2967 2977 2980 2989 2992 2992 2998 3002 3018", "structure_Å": "Al1 0.00 0.00 1.92; C2 -0.74 3.79 2.95; H3 -0.81 3.48 4.01; H4 -1.64 4.36 2.72; H5 0.10 4.49 2.86; C6 -0.62 2.66 1.92; N7 0.72 1.82 2.06; C8 1.61 2.20 3.22; H9 0.94 2.53 4.02; C10 2.37 0.99 3.74; H11 3.00 1.27 4.60; H12 1.67 0.20 4.09; H13 3.03 0.57 2.97; C14 2.60 3.33 2.95; H15 3.43 2.97 2.30; H16 2.14 4.21 2.48; H17 3.06 3.65 3.90; N18 -1.73 1.66 1.97; C19 -2.47 1.50 3.26; H20 -1.78 1.78 4.08; C21 -3.72 2.38 3.37; H22 -3.51 3.43 3.15; H23 -4.15 2.31 4.38; H24 -4.49 2.03 2.66; C25 -2.85 0.04 3.49; H26 -3.44 -0.36 2.64; H27 -3.45 -0.07 4.40; H28 -1.96 -0.61 3.60; C29 2.31 -2.13 2.94; H30 2.59 -3.19 2.86; H31 3.13 -1.54 2.50; H32 2.21 -1.88 4.01; N33 1.04 -1.88 2.22; C34 0.02 -2.76 2.86; H35 -0.05 -2.53 3.94; H36 -0.96 -2.61 2.39; H37 0.30 -3.82 2.75; Al(s) 1.27 -2.30 0.19; Al(s) 1.36 1.66 0.07; Al(s) -0.81 -0.51 -0.27; Al(s) -0.65 3.61 0.05; Al(s) -2.59 1.57 0.18"}}, "notes": ["Whatever has over nine atoms other than H is in a wider cell than the rest. Each energy is taken against its own cell's clean slab."], "run_times": ["a search for a fragment's poses with the learned potential PET-MAD (163 atoms): 1,594 s on 16 vCPUs (AMD EPYC).", "a search for a step's saddles with the learned potential PET-MAD (163 atoms): 1,732 s on 16 vCPUs (Intel Xeon).", "rev-vdW-DF2 search for a saddle and its ends in our DFT code, with the learned potential PET-MAD choosing the steps (163 atoms): 5,181 s on 16 vCPUs (AMD EPYC).", "rev-vdW-DF2 relaxation of a slab in our DFT code (126 atoms): 69 s on 16 vCPUs (Intel Xeon).", "rev-vdW-DF2 single point on a slab in our DFT code, with a search for lower electronic states, 3 runs (126 to 163 atoms): 41 to 721 s each on 16 vCPUs (AMD EPYC).", "r²SCAN+rVV10 single point on a slab in our DFT code, with a search for lower electronic states, 2 runs (126 to 163 atoms): 311 to 332 s each on 16 vCPUs (AMD EPYC, Intel Xeon).", "optB88-vdW single point on a slab in our DFT code, with a search for lower electronic states, 2 runs (126 to 163 atoms): 67 to 259 s each on 16 vCPUs (AMD EPYC, Intel Xeon).", "RPBE single point on a slab in our DFT code, with a search for lower electronic states, 2 runs (126 to 163 atoms): 115 to 196 s each on 16 vCPUs (Intel Xeon).", "searches for saddles and their ends with a learned potential, and not DFT (163 atoms): 17 s on one shared H100.", "rev-vdW-DF2 force constants of an adsorbate by finite differences in our DFT code, 7 runs (163 atoms): 736 to 1,637 s each on 16 vCPUs (AMD EPYC, Intel Xeon)."]}